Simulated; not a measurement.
{"formula": "EuNi2Si2", "space_group": "I4/mmm", "property": "optical response and colour of a metal", "method": {"name": "r²SCAN", "program": "dft", "known_error": "In our tests on 21 metals, its reflectance near 633 nm missed the measured one by 4 percentage points in the median, but by 19 to 28 in copper, TiN and AuAl₂, and in an earlier test by 38 in VN."}, "notes": ["The spectrum is that of independent particles, without local fields or spin–orbit coupling. The free electrons' damping isn't calculated, but taken as 0.1 eV. The transitions between bands are smeared by 0.1 eV, and their lifetimes, which would smooth peaks and dips, are left out.", "A reflectance is a flat surface's at normal incidence, and the colour is that of its mirror reflection in daylight. They and ε are means over polarisations. The film is free-standing and has that mean ε, and the sunlight is AM1.5G. The sphere is far smaller than the wavelength, and a value for a range is a mean over photon energy.", "These are the figures of the magnetic order that is given, and can change much with that order. The plasma energy and colour can be far off if the moments are false. r²SCAN misplaces the f levels of Eu, so the transitions from or to them are unreliable.", "The lowest plasmon is taken as the first energy at which ε₁ rises through zero with an ε₂ under 2, or under 5 if that zero is sharp. The strongest peak of energy loss can lie far higher. Over 8 eV ε₁ often grazes zero, so the plasmon can be many eV wide, and another zero could have counted. Its energy hasn't been tested against measurement.", "The remaining notes are on the crystal's structure and ground state.", "r²SCAN puts Eu's filled 4f levels too high, which narrows the gap of a compound of divalent Eu or closes it, and its volume can be 5% too small. It also binds trivalent Eu too weakly, by about 0.6 eV for each Eu atom beyond its usual error, in our test against measurement.", "r²SCAN can choose the wrong magnetic order in a metal."], "structure": {"cell": {"a": 4.004, "c": 9.702}, "sites": [["Eu", "2a", 0, 0, 0], ["Ni", "4d", 0, 0.5, 0.25], ["Si", "4e", 0, 0, 0.3677]], "relaxed_in": "r²SCAN", "starting_structure": "a calculated one from the Materials Project"}, "values": {"unscreened_plasma_energy_of_free_electrons_eV": 3.98, "least_unscreened_plasma_energy_over_polarisations_eV": 3.41, "polarisation_of_plasmon_and_onset": "across c", "lowest_plasmon_eV": 16.57, "interband_onset_eV": null, "reflectance_percent": {"450 nm": 34, "550 nm": 40, "633 nm": 48, "650 nm": 51}, "permittivity_at_633_nm": {"ε1": -2.6, "ε2": 8.1}, "interband_ε2": {"0.5 eV": 80, "0.75 eV": 54, "1 eV": 30, "1.25 eV": 18, "1.5 eV": 13, "2 eV": 8.0, "3 eV": 8.8, "5 eV": 7.4}, "plasmonic_quality_−ε1/ε2_at_633_nm": 0.33, "colour_CIELAB": {"L*": 70, "a*": 6, "b*": 8, "C*": 10}, "sunlight_absorbed_by_an_opaque_piece_percent": 41, "daylight_through_a_10_nm_film_percent": 47, "width_of_hyperbolic_range_eV": 0.0, "absorption_of_a_small_sphere_in_water_um2_per_um3": {"400 to 700 nm": 25, "700 to 1350 nm": 6.7}, "mean_interband_ε2_from_800_to_2500_nm": 35}, "ground_state": {"method": "r²SCAN", "program": "dft", "energy_above_hull_meV_per_atom": 0, "magnetic_order": "antiferromagnetic"}, "notes_on_the_results": {"notes": ["The free electrons' plasma energy is 3.98 eV (4.2 across c and 3.4 along c). The plasmon is given for light polarised across c, where the crystal conducts best. That polarisation's ε₁ first rises through zero at 2.42 eV, but with an ε₂ of 8.3 that is too damped to count as a plasmon. The lowest zero that is sharp, or has little loss, is the plasmon at 16.57 eV.", "Up to 8 eV, the mean ε₂ of the transitions between bands has a local peak of 9.0 at 3.4 eV. For light polarised across c, the ε₂ of the transitions between bands is already over 1 at 0.3 eV, the lowest energy that is looked at, so no onset is given. A clear window, in which it stays under 1 just above the plasmon, is looked for only where the plasmon lies under 5 eV.", "At 633 nm, depending on the polarisation, it reflects 47% across c and 49% along c, a contrast of 3 points by the unrounded values.", "Between 0.5 and 5 eV, a small sphere of it in water absorbs with its most prominent peak at 2.25 eV, where its cross-section for each volume is 28 μm² per μm³ and ε is −0.43 + 5.5i for the polarisation that absorbs most. By 5 eV that cross-section has risen further, to 48. The sphere's plasmon needs ε₁ near −3.5 and a small ε₂.", "From 6.48 eV to 7.26 eV, ε₁ is negative for one polarisation and positive for another, and that is the widest of several such stretches. But to count as hyperbolic it has to be larger in size than ε₂ in both, and no such range is 0.05 eV wide. Within that stretch it comes nearest at 6.84 eV, where ε is 0.90 + 7.1i across c and −1.4 + 7.3i along c."]}, "run_times": {"this_property": ["r²SCAN single point with independent-particle optics (10 atoms, 576 k-points, 92 empty bands, spin-polarised): 14 min on 16 vCPUs (AMD EPYC)."]}}